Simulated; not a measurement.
{"formula": "RbBaCoH6", "space_group": "F-43m", "property": "electric field gradients and quadrupole couplings", "method": {"name": "r²SCAN", "program": "dft", "known_error": "In our tests on 74 crystals, 83 quadrupole couplings of various elements lay typically 10% from the measured ones, and within 25% four times in five, though small ones can be far off."}, "notes": ["The gradients are for atoms at rest. Vzz is the tensor's principal value of largest size. A coupling is the size of eQVzz/h, for the isotope's tabulated quadrupole moment Q (Stone, IAEA, INDC(NDS)-0833, 2021).", "Our tests had no ²H.", "The remaining notes are on the crystal's structure and ground state.", "The gap in r²SCAN is typically 20 to 30% too narrow, by our tests."], "structure": {"cell": {"a": 7.959}, "sites": [["Rb", "4a", 0, 0, 0], ["Ba", "4b", 0.5, 0.5, 0.5], ["Co", "4c", 0.25, 0.25, 0.25], ["H", "24g", 0.0549, 0.25, 0.25]], "relaxed_in": "r²SCAN", "starting_structure": "a calculated one, made by putting other elements into a structure from the Materials Project or the Crystallography Open Database and relaxing it with the learned potential PET-OMat"}, "values": {"sites": {"Rb": {"Vzz_1e21_V_per_m2": 0.0}, "Ba": {"Vzz_1e21_V_per_m2": 0.0}, "Co": {"Vzz_1e21_V_per_m2": 0.0}, "H": {"Vzz_1e21_V_per_m2": 0.98, "asymmetry": 0.08, "Vzz_axis": "along ⟨100⟩ (towards a neighbouring Co)", "isotope": "2H", "quadrupole_coupling_size_MHz": 0.068, "highest_NQR_line_MHz": 0.052}}}, "ground_state": {"method": "r²SCAN", "program": "dft", "energy_above_hull_meV_per_atom": 0, "magnetic_order": "none"}, "notes_on_the_results": {"notes": ["Among the atoms of H, Vzz lies along 3 different directions."]}, "run_times": {"this_property": ["r²SCAN single point with electric field gradients (9 atoms, 7×7×7 k-mesh): 7 s on 4 vCPUs (Intel Xeon)."]}}